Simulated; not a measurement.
{"formula": "SrAg2Sb2", "space_group": "P4/nmm", "property": "electric field gradients and quadrupole couplings", "method": {"name": "r²SCAN+rVV10", "program": "dft", "known_error": "In our tests on 74 crystals, 83 quadrupole couplings of various elements lay typically 10% from the measured ones, and within 25% four times in five, though small ones can be far off."}, "notes": ["The gradients are for atoms at rest. Vzz is the tensor's principal value of largest size. A coupling is the size of eQVzz/h, for the isotope's tabulated quadrupole moment Q (Stone, IAEA, INDC(NDS)-0833, 2021). A site's number counts its element's sites in the structure's order.", "Spin–orbit coupling is left out, which can move the gradients at and beside Sb. In our tests it moved some heavy elements' by next to nothing, and Bi's in Bi₂Se₃ by over half."], "caution": "Some of these results are doubtful; see the notes after them.", "structure": {"origin_choice": 2, "cell": {"a": 4.647, "c": 11.916}, "sites": [["Sr", "2c", 0.25, 0.25, 0.2371], ["Ag", "2a", 0.75, 0.25, 0], ["Ag", "2c", 0.25, 0.25, 0.6399], ["Sb", "2b", 0.75, 0.25, 0.5], ["Sb", "2c", 0.25, 0.25, 0.8638]], "relaxed_in": "r²SCAN+rVV10", "starting_structure": "a calculated one from the Open Quantum Materials Database"}, "values": {"sites": {"Sr": {"Vzz_1e21_V_per_m2": 2.25, "asymmetry": 0.0, "isotope": "87Sr", "quadrupole_coupling_size_MHz": 16.6, "highest_NQR_line_MHz": 2.76}, "Ag1": {"Vzz_1e21_V_per_m2": -1.86, "asymmetry": 0.03}, "Ag2": {"Vzz_1e21_V_per_m2": -6.79, "asymmetry": 0.0}, "Sb1": {"Vzz_1e21_V_per_m2": -24.5, "asymmetry": 0.0, "Vzz_axis": "along c", "isotope": "121Sb", "quadrupole_coupling_size_MHz": 322, "highest_NQR_line_MHz": 96.5}, "Sb2": {"Vzz_1e21_V_per_m2": 3.86, "asymmetry": 0.0, "Vzz_axis": "along c (towards a neighbouring Ag)", "isotope": "121Sb", "quadrupole_coupling_size_MHz": 50.7, "highest_NQR_line_MHz": 15.2}}}, "ground_state": {"method": "r²SCAN+rVV10", "program": "dft", "energy_above_hull_meV_per_atom": 31, "magnetic_order": "none"}, "notes_on_the_results": {"notes": ["At Sb2, a coarser mesh of k-points changes the gradient by 9%.", "By Löwdin's projections, Sb1's p orbital along the axis of Vzz holds 1.41 electrons, and the two across it 1.08 each on average; Sb2's p orbital along the axis of Vzz holds 1.34 electrons, and the two across it 1.37 each on average. These counts move charge from anions to cations, so they compare only between sites with like neighbours, and to about 0.03 electron. In our tests such counts followed large changes of a gradient, but not always those of about 10%.", "At Sr, Ag1 and Ag2, a coarser mesh of k-points may change the gradient by up to a quarter, or by 0.04 × 10²¹ V/m² where it is small.", "The remaining notes are on the crystal's structure and ground state.", "The crystal's relaxation began in space group P2_1/m with 10 atoms in the primitive cell, and ended within 0.03 Å of the higher symmetry of space group P4/nmm."]}, "run_times": {"this_property": ["r²SCAN+rVV10 single point with electric field gradients, 2 runs (10 atoms): 22 s (720 k-points) and 41 s (1,560 k-points) on 16 vCPUs (AMD EPYC).", "r²SCAN+rVV10 single point (10 atoms, 336 k-points): 19 s on 16 vCPUs (AMD EPYC).", "Together these used 22 vCPU-minutes."]}}